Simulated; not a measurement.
{"formula": "C13H10ClNO", "space_group": "P-1", "property": "Bader charges", "method": {"name": "r²SCAN+rVV10, with Bader's analysis of the density", "program": "our DFT code", "known_error": "In our tests on over 100 crystals, our DFT code's and VASP's mean charges of an element differed by 0.01 e in the median, and by about 0.3 e at most, in perchlorates, where our DFT code's match a calculation with all the electrons."}, "notes": ["Sites are numbered by element in the order of the structure's list, and are given only where an element's atoms differ by 0.05 e or more.", "A Bader charge is not an oxidation state: in a salt it's usually smaller, and in an alloy it also counts how the atoms share the space.", "Our own script averages the atoms' charges, and gives any maximum of the density on a bond between two like atoms of a non-metal or metalloid to those atoms.", "The remaining notes are on the crystal's structure and ground state.", "In a crystal of molecules, the gap in r²SCAN+rVV10 was typically 35 to 45% narrower than by G₀W₀ in our tests."], "structure": {"cell": {"a": 5.39, "b": 7.402, "c": 13.276, "alpha": 104.2, "beta": 97.86, "gamma": 90.79}, "sites": [["C", "2i", 0.0357, 0.4154, 0.1584], ["C", "2i", 0.0708, 0.4897, 0.668], ["C", "2i", 0.1289, 0.593, 0.771], ["C", "2i", 0.1512, 0.6214, 0.3649], ["C", "2i", 0.2019, 0.9946, 0.6708], ["C", "2i", 0.2052, 0.0898, 0.7752], ["C", "2i", 0.2568, 0.5251, 0.1895], ["C", "2i", 0.3153, 0.6284, 0.293], ["C", "2i", 0.3907, 0.0271, 0.1799], ["C", "2i", 0.3912, 0.1195, 0.2844], ["C", "2i", 0.4047, 0.8896, 0.6405], ["C", "2i", 0.4077, 0.0782, 0.8501], ["C", "2i", 0.4181, 0.7863, 0.5301], ["H", "2i", 0.0364, 0.7442, 0.5055], ["H", "2i", 0.0431, 0.0061, 0.6133], ["H", "2i", 0.0495, 0.174, 0.7978], ["H", "2i", 0.2011, 0.4911, 0.6129], ["H", "2i", 0.2333, 0.038, 0.1219], ["H", "2i", 0.3, 0.6799, 0.7959], ["H", "2i", 0.2355, 0.2019, 0.3087], ["H", "2i", 0.3824, 0.5322, 0.1333], ["H", "2i", 0.4085, 0.1513, 0.9316], ["H", "2i", 0.4859, 0.7154, 0.3169], ["O", "2i", 0.3793, 0.2461, 0.5021], ["N", "2i", 0.1922, 0.7276, 0.4696], ["Cl", "2i", 0.0396, 0.7157, 0.9707]], "relaxed_in": "r²SCAN+rVV10", "starting_structure": "a measured one from the Crystallography Open Database"}, "values": {"mean_charges_e": {"C": 0.13, "H": 0.12, "O": -1.24, "N": -1.32, "Cl": -0.27}, "charges_of_unlike_sites_e": {"C1": 0.03, "C2": -0.02, "C3": 0.01, "C4": 0.38, "C5": -0.05, "C6": -0.03, "C7": 0.01, "C8": 0.0, "C9": -0.04, "C10": -0.04, "C11": -0.04, "C12": -0.04, "C13": 1.5, "H1": 0.47, "H2": 0.06, "H3": 0.07, "H4": 0.09, "H5": 0.07, "H6": 0.09, "H7": 0.08, "H8": 0.07, "H9": 0.06, "H10": 0.11}, "mean_basin_volumes_Å3": {"C": 10.2, "H": 5.7, "O": 17.9, "N": 13.6, "Cl": 30.2}}, "ground_state": {"method": "r²SCAN+rVV10", "program": "our DFT code", "energy_above_hull_meV_per_atom": 225, "magnetic_order": "none"}, "notes_on_the_results": {"notes": ["The remaining notes are on the crystal's structure and ground state.", "Its volume ends 7% smaller than in the measured structure from which it began. The calculation leaves out thermal and zero-point expansion."]}, "run_times": {"this_property": ["Our DFT code, r²SCAN+rVV10 single point with Bader charges (52 atoms, 96 k-points): 49 s on 16 vCPUs (Intel Xeon)."]}}